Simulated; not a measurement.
{"formula": "CuGaZrSe3", "space_group": "Cmcm", "property": "large polarons", "method": {"name": "r²SCAN, by Fröhlich's model and Feynman's solution of it, from the band masses, the Born charges and the vibrations at Γ", "program": "dft", "known_error": "In our tests on six simple semiconductors and halides, the electrons' coupling lay within 20% of the value that follows from measurements in five (listed by Devreese, arXiv:cond-mat/0004497) and was half of it in CuCl (whose measured phonon we took from memory), and holes, edges of d or f bands and compounds of Pb, Bi or Po weren't tested."}, "notes": ["The remaining notes are on the crystal's structure and ground state.", "r²SCAN puts Cu's and Ag's filled d levels too high, so such a compound's gap is typically 0.6 to 1.1 eV too narrow, and can close."], "caution": "Some of these results are doubtful; see the notes after them.", "values": {"electron_frohlich_coupling": null, "electron_polaron_binding_meV": null, "electron_polaron_mass_m_e": null, "hole_frohlich_coupling": null, "hole_polaron_binding_meV": null, "hole_polaron_mass_m_e": null, "mean_longitudinal_polar_phonon_meV": null}, "structure": {"cell": {"a": 3.827, "b": 13.729, "c": 10.093}, "sites": [["Cu", "4c", 0, 0.4672, 0.25], ["Ga", "4c", 0, 0.7546, 0.25], ["Zr", "4a", 0, 0, 0], ["Se", "4c", 0, 0.0774, 0.25], ["Se", "8f", 0, 0.3658, 0.0568]], "relaxed_in": "r²SCAN", "starting_structure": "a calculated one from the Alexandria database"}, "ground_state": {"method": "r²SCAN", "program": "dft", "energy_above_hull_meV_per_atom": 135, "magnetic_order": "none"}, "notes_on_the_results": {"notes": ["A vibration at Γ is imaginary, at 32i cm⁻¹, so the crystal would distort. That vibration's kinetic energy is 81% Ga and 14% Se. The model can't be solved with that vibration. ε∞, which doesn't depend on the vibrations, is 13.74."]}, "run_times": {"this_property": ["r²SCAN DFPT Γ-point phonons, permittivity and Born charges with their ground state (12 atoms, 160 k-points, 640-point k-mesh for the density and further k-points of its own for the field's response): 98 s on 16 vCPUs (AMD EPYC).", "r²SCAN DFPT Γ-point phonons with their ground state (12 atoms, 648 k-points): 1.9 min on 16 vCPUs (AMD EPYC).", "r²SCAN single point with band energies, 2 runs (12 atoms, 96 k-points, bands at 56 k-points): 13 to 14 s each on 16 vCPUs (Intel Xeon).", "r²SCAN single point with band energies, 5 runs (12 atoms, 96 k-points): from 13 s (bands at 15 k-points) to 27 s (bands at 14 k-points) on 4 vCPUs (Intel Xeon), summing to 1.9 min.", "Together these used 71 vCPU-minutes."]}}